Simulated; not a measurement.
{"formula": "Sr2AgAu3Sb4", "space_group": "P-4m2", "property": "orbital make-up of the electronic states", "method": {"name": "r²SCAN+rVV10, with Löwdin's projections of the states", "program": "our DFT code", "known_error": "In our tests on 61 crystals, our DFT code and VASP agreed within 0.05 eV on a centre and 1 point on a share nine times in ten, but another choice of orbitals often changes a share by 10 to 60% of itself, and typically moves a centre by 0.1 eV, or by 0.3 for an early metal's d and 0.7 for a metal's p."}, "notes": ["Our DFT code projects the states on free atoms' orbitals, made orthogonal by Löwdin's method, and our own script averages over energy, so counts and shares are approximate.", "A shell's centre is the mean energy of the middle 80% of its filled states, over all its element's atoms, and its marks are the means around their 10% and 90% points. Its count includes its share of the bonds, so a formally empty shell has one too.", "Energies are from the Fermi level, and states are counted down to −12 eV, or −17 for Sb 5s and Sb 5p. A shell may have gaps between its marks, so its centre is a mean and needn't be a level. Weight in a distant band can pull a mark far out, and the centre too.", "Densities of states are of both spins, and are converged to about 5%, except beside narrow peaks and in dips. Those at the Fermi level are averaged over about 0.1 eV, so beside a steep edge they take in its tail.", "The rest of the states lies in shells that aren't named, such as most elements' outer s, or in no orbital, as between the atoms. Most metals' empty p shells aren't projected on, so their neighbours' counts and shares take in part of that weight.", "The empty d shell of Sr is projected on for the shares, and not for the counts.", "The d shell of Sr is wide enough to take in part of the neighbours' states, so its weight at the Fermi level can be too high.", "These states are calculated without spin–orbit coupling, which would split Au 5d and Sb 5p."], "values": {"filled_shells": {"Ag 4d": {"electrons_per_atom": 9.9, "centre_eV": -5.16, "lower_mark_eV": -6.0, "upper_mark_eV": -3.9}, "Au 5d": {"electrons_per_atom": 9.7, "centre_eV": -5.13, "lower_mark_eV": -6.2, "upper_mark_eV": -3.4}, "Sb 5s": {"electrons_per_atom": 1.8, "centre_eV": -9.67, "lower_mark_eV": -11.5, "upper_mark_eV": -3.2}, "Sb 5p": {"electrons_per_atom": 3.9, "centre_eV": -3.43, "lower_mark_eV": -6.5, "upper_mark_eV": -0.8}}, "states_at_the_fermi_level_per_eV_per_atom": 0.29, "mean_states_per_eV_per_atom_in_ranges_from_the_fermi_level": {"−1.5 to 0 eV": 0.36, "−0.3 to 0 eV": 0.28, "0 to 0.3 eV": 0.25, "0 to 1.5 eV": 0.27}, "shares_at_the_fermi_level_percent": {"Sb 5p": 61, "Au 5d": 12, "Sr 4d": 12, "Sb 5s": 5, "Ag 4d": 3, "the rest": 8}, "states_at_the_fermi_level_per_eV_per_atom_of_its_element": {"Sr 4d": 0.17, "Ag 4d": 0.074, "Au 5d": 0.11, "Sb 5s": 0.039, "Sb 5p": 0.44}}, "structure": {"cell": {"a": 4.683, "c": 11.611}, "sites": [["Sr", "2g", 0, 0.5, 0.2397], ["Ag", "1a", 0, 0, 0], ["Au", "1b", 0.5, 0.5, 0], ["Au", "2g", 0, 0.5, 0.6394], ["Sb", "1c", 0.5, 0.5, 0.5], ["Sb", "1d", 0, 0, 0.5], ["Sb", "2g", 0, 0.5, 0.8667]], "relaxed_in": "r²SCAN+rVV10", "starting_structure": "a calculated one from the Alexandria database"}, "ground_state": {"method": "r²SCAN+rVV10", "program": "our DFT code", "energy_above_hull_meV_per_atom": 64, "magnetic_order": "none"}, "notes_on_the_results": {"notes": ["Within 1.5 eV of the Fermi level the density of states, per eV and atom and averaged over about 0.1 eV, is highest (0.65) at +1.45 eV. Within 1.5 eV of the Fermi level it is lowest (0.12) at +0.65 eV."]}, "run_times": {"this_property": ["Our DFT code, r²SCAN+rVV10 single point with density of states, 2 runs (10 atoms, 192 k-points, 1,176-point k-mesh for the density of states): 48 to 58 s each on 16 vCPUs (AMD EPYC).", "Of these, the runs added for the analysis of the shells (methods run: r²SCAN+rVV10) used 15 vCPU-minutes.", "Of these, the runs added for the analysis of the Fermi level (methods run: r²SCAN+rVV10) used 13 vCPU-minutes.", "A calculation may also rest on runs that weren't added for it."]}}